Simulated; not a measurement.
{"formula": "Cd4TeSe3", "space_group": "Pmm2", "property": "spin–orbit splittings at the band edges", "method": {"name": "r²SCAN with spin–orbit coupling", "program": "dft", "known_error": "In our tests on 11 semiconductors with no atom heavier than tellurium, r²SCAN's split-off energies were typically 5% under the measured ones (in Carrier and Wei, arXiv:cond-mat/0403409), while its gaps are usually too narrow, and its spin splittings have had only one test against measurement (Sakano et al., arXiv:1205.3005)."}, "notes": ["The bands, and so the gap, were made self-consistent with spin–orbit coupling, with no atom moved.", "The remaining notes are on the crystal's structure and ground state.", "Without spin–orbit coupling, a narrow gap in r²SCAN+rVV10 of a compound of Sb, Te, Hg or Tl can be too wide as well as too narrow.", "With spin–orbit coupling a gap in r²SCAN+rVV10 is usually too narrow, so it needn't be nearer the real one than the gap without."], "structure": {"cell": {"a": 4.392, "b": 8.785, "c": 6.19}, "sites": [["Cd", "1a", 0, 0, 0], ["Cd", "1b", 0, 0.5, 0.0378], ["Cd", "2h", 0.5, 0.2617, 0.5376], ["Te", "1c", 0.5, 0, 0.2791], ["Se", "1d", 0.5, 0.5, 0.2778], ["Se", "2g", 0, 0.2586, 0.7787]], "relaxed_in": "r²SCAN+rVV10", "starting_structure": "a calculated one from the Materials Project"}, "values": {"r²SCAN_gap_without_the_coupling_eV": 0.88, "r²SCAN_gap_with_the_coupling_eV": 0.76, "valence_top_at": "Γ", "conduction_bottom_at": "Γ", "valence_split_off_energy_eV": 0.5, "valence_spin_splitting_meV": 0, "valence_spin_splitting_coefficient_α_eV_Å": 0.11, "conduction_spin_splitting_meV": 0, "conduction_spin_splitting_coefficient_α_eV_Å": "under 0.05"}, "ground_state": {"method": "r²SCAN+rVV10", "program": "dft", "energy_above_hull_meV_per_atom": 8, "magnetic_order": "none"}, "notes_on_the_results": {"notes": ["Without the coupling, the valence edge at Γ has three levels within 190 meV. With it, the second pair of levels there lies 144 meV lower than the first, and the third 591 meV lower. That fits one threefold level which the crystal field has split, with a split-off energy of 500 meV, though the levels' orbitals weren't examined.", "Without the coupling, the conduction edge isn't a threefold level that lies clear of the other bands, so it gets no split-off energy.", "Spins at the valence edge: the band's two branches lie within 1 meV of each other. Near Γ they part by 2αk, with a linear coefficient α of 0.11 eV Å along [1 0 0] and next to nothing across it. The spins keep mostly to one axis, along [0 1 0]. Their component along it makes up 93% of their squared length, with each direction of k weighted by its splitting squared. But the spin–orbit field that splits the branches keeps less to one axis than the spins do, since they follow it more fully along some axes than along others. The field's share, which is the largest α² over the sum of α² along α's three principal axes, is 89%, and counts as the overall share.", "Spins at the conduction edge: the band's two branches lie within 1 meV of each other. Near Γ they have no splitting that is linear in k, or one with a coefficient under 0.05 eV Å."]}, "run_times": {"this_property": ["r²SCAN single point, 2 runs (8 atoms): 8 s (54 k-points) and 15 s (144 k-points) on 4 vCPUs (AMD EPYC).", "r²SCAN single point with band energies, 2 runs (8 atoms, 96 k-points): 16 s (bands at 10 k-points) and 47 s (bands at 126 k-points) on 4 vCPUs (Intel Xeon 6975P-C).", "r²SCAN+SOC single point with band energies (8 atoms, 72 k-points, with a search for the band edges): 2.8 min on 16 vCPUs (AMD EPYC).", "Together these used 50 vCPU-minutes."]}}